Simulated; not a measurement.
{"formula": "ScGaO3", "space_group": "R-3", "property": "orbital make-up of the electronic states", "method": {"name": "r²SCAN, with Löwdin's projections of the states", "program": "our DFT code", "known_error": "In our tests on 61 crystals, our DFT code and VASP agreed within 0.05 eV on a centre and 1 point on a share nine times in ten, but another choice of orbitals often changes a share by 10 to 60% of itself, and typically moves a centre by 0.1 eV, or by 0.3 for an early metal's d and 0.7 for a metal's p."}, "notes": ["Our DFT code projects the states on free atoms' orbitals, made orthogonal by Löwdin's method, and our own script averages over energy, so counts and shares are approximate.", "A shell's centre is the mean energy of the middle 80% of its filled states, over all its element's atoms, and its marks are the means around their 10% and 90% points. Its count includes its share of the bonds, so a formally empty shell has one too.", "What a shell has below the lowest energy that is counted, as in the 2s bands of N, O and F, is left out, so its count can be short.", "Energies are from the valence-band top, and states are counted down to −12 eV, or −17 for Ga 4s. A shell may have gaps between its marks, so its centre is a mean and needn't be a level. Weight in a distant band can pull a mark far out, and the centre too.", "The shares of the highest filled and the lowest empty state are means over any states that are degenerate with them. Those within 0.3 eV can differ, since a flatter band nearby can outweigh that state.", "The rest of the states lies in shells that aren't named, such as most elements' outer s, or in no orbital, as between the atoms. Most metals' empty p shells aren't projected on, so their neighbours' counts and shares take in part of that weight.", "The d shell of Sc is wide enough to take in part of the neighbours' states, so its weight in the filled states can be too high.", "The remaining notes are on the crystal's structure and ground state.", "The gap in r²SCAN is typically 20 to 30% too narrow, by our tests."], "caution": "The crystal's structure or ground state is in some doubt; see the notes after the results.", "structure": {"cell": {"a": 5.157, "c": 13.856}, "sites": [["Sc", "6c", 0, 0, 0.141], ["Ga", "6c", 0, 0, 0.3519], ["O", "18f", 0.0158, 0.3099, 0.2529]], "relaxed_in": "r²SCAN", "starting_structure": "a calculated one from the Alexandria database"}, "values": {"filled_shells": {"Sc 3d": {"electrons_per_atom": 1.2, "centre_eV": -2.24, "lower_mark_eV": -4.6, "upper_mark_eV": -0.7}, "Ga 4s": {"electrons_per_atom": 0.5, "centre_eV": -5.22, "lower_mark_eV": -5.6, "upper_mark_eV": -3.7}, "Ga 4p": {"electrons_per_atom": 0.7, "centre_eV": -3.16, "lower_mark_eV": -4.2, "upper_mark_eV": -1.4}, "O 2p": {"electrons_per_atom": 5.0, "centre_eV": -1.82, "lower_mark_eV": -4.4, "upper_mark_eV": -0.3}}, "shares_within_0.3_eV_of_the_valence_band_top_percent": {"O 2p": 95, "Sc 3d": 2, "the rest": 2}, "shares_within_0.3_eV_of_the_conduction_band_bottom_percent": {"Sc 3d": 80, "Ga 4s": 10, "O 2p": 6, "Ga 4p": 1, "the rest": 3}, "shares_of_the_highest_filled_state_percent": {"O 2p": 96, "Sc 3d": 1, "the rest": 2}, "shares_of_the_lowest_empty_state_percent": {"Sc 3d": 79, "Ga 4s": 11, "O 2p": 5, "Ga 4p": 1, "the rest": 4}}, "ground_state": {"method": "r²SCAN", "program": "our DFT code", "energy_above_hull_meV_per_atom": 56, "magnetic_order": "none"}, "notes_on_the_results": {"notes": ["The remaining notes are on the crystal's structure and ground state.", "The crystal lies 56 meV per atom above another structure of this formula, one from the Materials Project in space group P6_3cm."]}, "run_times": {"this_property": ["Our DFT code, r²SCAN single point with density of states (10 atoms, 6×6×6 k-mesh, 13×13×13 k-mesh for the density of states): 12 s on 16 vCPUs (AMD EPYC)."]}}